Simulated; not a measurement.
{"formula": "La2WO6", "space_group": "P2_12_12_1", "property": "piezoelectric response", "method": {"name": "r²SCAN, from the Berry phases and stresses of strained cells, the Born charges and the vibrations at Γ, at 0 K", "program": "dft", "known_error": "In our tests of r²SCAN on three crystals like wurtzite, d₃₃ was 2 to 20% from the measured one, and a soft crystal's coefficients, or those whose electrons' and atoms' parts largely cancel, can be much further off."}, "notes": ["The coefficients are the independent ones of one domain, in Voigt's notation, with x along a and y in the plane of a and b. e is for a held strain, and d for a free crystal. Both change sign in the inverted crystal.", "The values leave out spin–orbit coupling.", "The remaining notes are on the crystal's structure and ground state.", "A crystal with this formula and space group has been made, but this one began from another, predicted structure, and needn't have the same arrangement of atoms.", "In a wide-gap oxide of Ti, V, Nb, Ta, Mo or W, the gap in r²SCAN is typically 0 to 15% below the measured edge of absorption, by our tests."], "values": {"largest_longitudinal_e_C_per_m2": 0.16, "largest_longitudinal_d_pC_per_N": 1.9, "largest_shear_d_pC_per_N": 13.8, "size_of_hydrostatic_d_pC_per_N": 0.0, "largest_longitudinal_g_mV_m_per_N": 9.6, "largest_thickness_coupling_k2_percent": 0.1, "largest_shear_thickness_coupling_k2_percent": 1.3, "largest_clamped_film_e31f_C_per_m2": 0.66, "largest_harvesting_figure_GPa": 2.2, "e_C_per_m2": {"e14": 0.03, "e25": 0.66, "e36": -0.26}, "d_pC_per_N": {"d14": 0.6, "d25": 13.8, "d36": -4.6}, "elastic_constants_GPa": {"C11": 192, "C12": 87.0, "C13": 98.6, "C22": 175, "C23": 81.2, "C33": 176, "C44": 42.0, "C55": 47.9, "C66": 55.7}}, "structure": {"cell": {"a": 5.473, "b": 9.418, "c": 10.378}, "sites": [["La", "4a", 0.0276, 0.1051, 0.4583], ["La", "4a", 0.0241, 0.2202, 0.8657], ["W", "4a", 0.0413, 0.4963, 0.3555], ["O", "4a", 0.0647, 0.8527, 0.0211], ["O", "4a", 0.1727, 0.9513, 0.2771], ["O", "4a", 0.1803, 0.6343, 0.2455], ["O", "4a", 0.2041, 0.6359, 0.8245], ["O", "4a", 0.2151, 0.1099, 0.0606], ["O", "4a", 0.2526, 0.5884, 0.4897]], "relaxed_in": "r²SCAN", "starting_structure": "a calculated one from the Alexandria database"}, "ground_state": {"method": "r²SCAN", "program": "dft", "energy_above_hull_meV_per_atom": 0, "magnetic_order": "none"}, "notes_on_the_results": {"notes": ["The longitudinal e is largest in size along (x, y, z) = (0.58, 0.58, 0.58), at +0.16 C/m². Of that, +0.04 comes from the electrons with the atoms held, and +0.12 from the atoms' shifts, which follow the vibration at 119 cm⁻¹ (47% O, 41% La and 13% W, by kinetic energy).", "A plate's most nearly longitudinal thickness vibration has a coupling k² of up to 0.1%, with the plate's normal along (x, y, z) = (0.54, 0.58, 0.61). Along it, the static permittivity with the cell held is 21.6, and the stiffness against stretching is 183 GPa. A shear thickness vibration's k² is up to 1.3%, with the normal along (x, y, z) = (0.69, 0.73, 0.00). Its motion is along (x, y, z) = (0.00, 0.00, 1.00), with an e of 0.34 C/m² in size and a stiffness at zero field of 44.8 GPa. The static permittivity along that normal is 22.8.", "In a film that its substrate holds in the plane, the transverse coefficient e₃₁,f, which is the charge on its faces for a stretch in the plane, is up to 0.66 C/m² in size, with the film's normal along b. With that normal, e₃₁,f is −0.66 C/m² for a stretch along (x, y, z) = (0.71, 0.00, −0.71), against +0.66 for one across that. Of the −0.66, −0.15 comes from the electrons with the atoms held, and −0.51 from the atoms' shifts, to which the vibration at 119 cm⁻¹ (47% O, 41% La and 13% W, by kinetic energy) gives −0.32. The harvesting figure e₃₁,f²/ε is up to 2.2 GPa, with the normal along b, where the film's relative permittivity is 21.9.", "In size, the largest longitudinal d is 1.9 pC/N, along (x, y, z) = (0.58, 0.58, 0.58). The largest voltage coefficient g of a plate with electrodes on its faces, which is d over the free crystal's permittivity, both along its normal, is 9.6 mV m/N, along (x, y, z) = (0.57, 0.57, 0.60). The largest shear coefficient of any cut is 13.8 pC/N in size, with the field along b, and the shear in the plane normal to the field. The crystal isn't polar, so an equal pressure on all sides gives no polarisation."]}, "run_times": {"this_property": ["r²SCAN DFPT Γ-point phonons, permittivity and Born charges with their ground state (36 atoms, 24 k-points, further k-points of its own for the field's response): 2.5 min on 16 vCPUs (AMD EPYC).", "r²SCAN single point with Berry-phase polarisation, 7 runs (36 atoms, 45 k-points): 17 to 30 s each on 16 vCPUs, summing to 2.6 min.", "Together these used 81 vCPU-minutes."]}}